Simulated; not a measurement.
{"formula": "In4Se3S", "space_group": "P6_3mc", "property": "surface energy and band edges", "of": {"face": "(0 0 0 1)", "terminations": ["Se, with In at 1.29 Å, In at 4.07 Å, Se at 5.36 Å and Se at 8.47 Å beneath it as cut", "S, with In at 1.10 Å beneath it as cut"]}, "method": {"name": "r²SCAN+rVV10 on a slab", "program": "dft"}, "notes": ["The cut breaks no bond between nearest neighbours.", "The slab's two sides differ, so its energy and stress are their means, and any pair of numbers is in the order of the terminations.", "The slab is bare and stoichiometric. A learned potential (PET-OMat) chose its cut."], "caution": "Some of these results are doubtful; see the notes after them.", "values": {"mean_surface_energy_J_per_m2": null, "ionisation_energy_eV": null, "electron_affinity_eV": null}, "structure": {"cell": {"a": 3.981, "c": 33.458}, "sites": [["In", "2a", 0, 0, 0], ["In", "2a", 0, 0, 0.0834], ["In", "2b", "1/3", "2/3", 0.2467], ["In", "2b", "1/3", "2/3", 0.3299], ["Se", "2a", 0, 0, 0.2083], ["Se", "2a", 0, 0, 0.3684], ["Se", "2b", "1/3", "2/3", 0.9615], ["S", "2b", "1/3", "2/3", 0.1164]], "relaxed_in": "r²SCAN+rVV10", "starting_structure": "a calculated one, made by putting other elements into a structure from the Materials Project or the Crystallography Open Database and relaxing it with the learned potential PET-OMat", "slab": {"atoms": 32, "thickness_A": 66.9, "surface_cell": {"a": 3.98, "b": 3.98, "gamma": 120.0}}}, "ground_state": {"method": "r²SCAN+rVV10", "program": "dft", "energy_above_hull_meV_per_atom": 8, "magnetic_order": "none"}, "notes_on_the_results": {"notes": ["As cut, the slab has an electric field inside, from a polar cut or from charge that passes between its sides, and it wasn't relaxed. Another termination of this face needn't have one. Such a field tilts a slab's levels, and makes its energy depend on its thickness. So its figures are unreliable, and none is given as a value.", "The remaining notes are on the crystal's structure and ground state.", "At its size, the gap in r²SCAN+rVV10 is typically 20 to 40% too narrow, by our tests, and can be under half the real one."], "on_the_method": {"known_error": "None applies, since it gives no value."}}, "run_times": {"this_property": ["The learned potential PET-OMat, first guess at the structure, which DFT may not use (16 atoms): 10 s on 4 vCPUs (AMD EPYC).", "The learned potential PET-OMat, screening and relaxations of candidate slabs, 2 runs: 2.7 min (at most 200 atoms, 1 face) and 12 min (at most 128 atoms, 15 faces) on 16 vCPUs.", "r²SCAN+rVV10 single point, 2 runs (32 atoms, 64 k-points, cell with vacuum): 29 to 32 s each on 16 vCPUs (AMD EPYC).", "r²SCAN+rVV10 single point (16 atoms, 128 k-points): 24 s on 4 vCPUs (Intel Xeon 6975P-C).", "r²SCAN+rVV10 single point with band energies, 2 runs (16 atoms, bands at 1 k-point): 24 s (49 k-points) and 26 s (64 k-points) on 4 vCPUs (AMD EPYC).", "HSE06 single point (16 atoms, 49 k-points): 64 s on 16 vCPUs (Intel Xeon).", "Together these used 4.7 vCPU-hours.", "These runs were for 2 cuts of its faces together."]}}